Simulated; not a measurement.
{"formula": "GeSb4Te7", "space_group": "P-3m1", "property": "band gap", "method": {"name": "HSE06, without phonons or spin–orbit coupling, but for the values that name the coupling", "program": "dft"}, "notes": ["HSE06's band edges were sought on its k-mesh, at points where the ground state's bands lie at or near their edges, and where its own levels pointed to a narrower gap. So a place that symmetry doesn't fix is usually taken from those bands, and is only rough.", "The change that spin–orbit coupling makes to the gap is from HSE06 made self-consistent with it.", "The gap with the coupling is the one to compare with measurement.", "In our tests on 16 gaps under 4 eV, HSE06 with the coupling was 0.2 eV narrower than measured on average, and it can be 1 eV narrower in an ionic crystal.", "Coordinates of k are in the reciprocal axes of the conventional cell."], "caution": "Some of these results are doubtful; see the notes after them.", "structure": {"cell": {"a": 4.269, "c": 24.073}, "sites": [["Ge", "1a", 0, 0, 0], ["Sb", "2d", "1/3", "2/3", 0.1527], ["Sb", "2d", "1/3", "2/3", 0.4176], ["Te", "1b", 0, 0, 0.5], ["Te", "2c", 0, 0, 0.2233], ["Te", "2d", "1/3", "2/3", 0.6532], ["Te", "2d", "1/3", "2/3", 0.9306]], "relaxed_in": "r²SCAN+rVV10", "starting_structure": "a calculated one from the Materials Project"}, "values": {"band_gap_eV": 0.51, "gap_type": "indirect", "valence_top_at": "A", "conduction_bottom_at": "near k = (0.07, 0, 0.23)", "least_direct_gap_eV": 0.55, "least_direct_gap_at": "A", "band_gap_with_spin_orbit_eV": 0.09, "gap_type_with_spin_orbit": "direct, or nearly so", "least_direct_gap_with_spin_orbit_eV": 0.09}, "measured": ["Measured on GeSb4Te7 (amorphous): optical gap 0.5 eV (film, optical transmission)."], "ground_state": {"method": "r²SCAN+rVV10", "program": "dft", "energy_above_hull_meV_per_atom": 2, "band_gap_eV": 0.31, "band_gap_with_spin_orbit_eV": 0.0, "magnetic_order": "none"}, "notes_on_the_results": {"notes": ["At their nearest, the two edges' k-points lie 0.14 Å⁻¹ apart.", "In so narrow a gap the coupling may have inverted the bands, which this calculation doesn't check."], "on_the_method": {"known_error": "In our tests on 27 semiconductors to which it gave under 1 eV, HSE06 missed the measured gap by 0.2 eV on average."}}, "run_times": {"this_property": ["HSE06 single point with band energies, 2 runs (12 atoms): 1.8 min (25 k-points, bands at 6 k-points) and 5.2 min (98 k-points, bands at 5 k-points) on 16 vCPUs (AMD EPYC).", "HSE06+SOC single point with band energies, 4 runs (12 atoms, 25 k-points): from 4.8 min to 6.5 min (both of those: bands at 4 k-points) on 32 vCPUs, summing to 23 min.", "Together these used 14 vCPU-hours."]}}